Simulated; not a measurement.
{"material": "amorphous Ge₅₀Ga₁₆S₃₄", "family": "infrared chalcogenide glasses", "design": {"base": "Ge", "second": "S", "second_percent": 34, "third": "Ga", "third_percent": 16, "fourth": null, "fourth_percent": 0}, "nominal_atomic_percent": {"Ga": 16.0, "Ge": 50.0, "S": 34.0}, "method": "One cell of this glass, which learned potentials quenched from the melt and DFT then relaxed. One cell's values scatter about the glass's. The melts were cooled under a load, which was chosen to bring six trial glasses near their measured densities. So fast a quench leaves more disorder than a real glass has, and the composition may really crystallise or unmix. VASP then calculated the cells in r²SCAN+rVV10 at one k-point, without spin. A cell counts as relaxed if no force is over 0.15 eV/Å. A learned potential proposes how the ions follow a strain or a field, and directions in which it slides are pinned. That can leave one cell's modulus a fifth too high. The moduli are Voigt's averages, an upper bound. Neighbours are counted within 0.4 Å of the sum of their covalent radii but not across four-membered rings, and their means are over the atoms. The mean bond length averages each kind of bond's median. The formation energy is from the elements' crystals and molecules, whose runs had their own cutoff and k-meshes, with no correction. The electrons' responses are plain r²SCAN's. The spectrum is of independent electrons on a finer mesh, with the empty bands raised by HSE06's shift. Tauc's line is fitted where α is 100,000 to 400,000 per cm. The index is at 1550 nm, from that spectrum alone. The index leaves out the defects' absorption, below the Tauc gap or under 0.25 eV in r²SCAN. A nearly gapless cell's index can be a fifth from the others'.", "check_against_measurements": {"summary": "Against measurements on chalcogenide films and glasses, this method's mean error, and its root-mean-square error in a change, were: density 3% low and 4% (32 cases, and 1 with no value); Young's modulus 14% low and 20% (32 cases); index 7% high and 11% (18 cases); dielectric constant κ 4% high and 24% (8 cases, and 2 with no value); Tauc gap 22% low and 29% (27 cases). Over amorphous materials of all sorts, they were 1% high and 2% for 50 bond lengths, and 1% high and 13% for 53 coordination numbers. Between like materials the Tauc gap did no better than predicting no change. There were too few cases to judge dielectric constant κ. No formation energy or thermal conductivity was compared.", "properties": {"density": {"bar": "met", "least_change_taken_as_resolved": "10%"}, "Young's modulus": {"bar": "missed, with an error in a change of 20%, against a bar of 13% and 44% for predicting no change", "least_change_taken_as_resolved": "22%"}, "refractive index": {"bar": "missed, with an error in a change of 11%, against a bar of 3.5% and 22% for predicting no change", "least_change_taken_as_resolved": "13%"}, "mean bond length": {"bar": "missed, with an error in a change of 2.7% among films, against a bar of 2% and 22% for predicting no change", "least_change_taken_as_resolved": "4%"}, "mean coordination number": {"bar": "missed, with an error in a change of 13% (15% among films), against a bar of 10% and 69% for predicting no change", "least_change_taken_as_resolved": "17%"}}, "failed": {"Tauc gap, between like materials": "an error in a change of 29%, against a bar of 9% and 24% for predicting no change"}}, "atoms_in_the_cell": {"Ga": 16, "Ge": 50, "S": 34}, "density_g_per_cm3": 4.293, "youngs_modulus_gpa": 66.316, "mean_coordination": 3.48, "mean_bond_length_angstrom": 2.404, "formation_energy_ev_per_atom": -0.184, "bulk_modulus_gpa": 42.662, "shear_modulus_gpa": 26.72, "failures": [], "structure_from_the_learned_potential": {"cubic_cell_side_angstrom": 13.184, "positions_angstrom": {"Ga": [[9.26, 1.252, 4.738], [7.162, 4.331, 10.227], [6.514, 10.501, 1.991], [9.221, 1.814, 8.179], [5.38, 0.516, 1.102], [8.4, 11.856, 12.22], [3.129, 0.736, 11.431], [1.426, 6.714, 0.506], [12.064, 6.144, 3.414], [7.415, 12.18, 7.878], [6.757, 5.646, 0.784], [2.165, 2.984, 1.259], [4.277, 5.589, 12.081], [5.082, 9.18, 7.545], [5.574, 3.366, 3.459], [9.502, 13.099, 1.766]], "Ge": [[11.713, 11.243, 4.345], [10.28, 0.413, 9.853], [1.836, 9.047, 3.43], [9.296, 5.524, 9.989], [1.025, 7.306, 9.878], [12.574, 9.308, 11.622], [9.21, 3.668, 4.575], [0.436, 11.231, 10.519], [2.98, 10.227, 5.3], [0.086, 2.497, 4.639], [5.646, 5.704, 8.858], [0.946, 9.74, 6.704], [0.605, 4.779, 10.039], [9.444, 5.886, 7.551], [9.299, 8.748, 1.282], [11.966, 10.95, 6.884], [5.64, 0.492, 8.612], [13.148, 1.748, 0.924], [10.146, 3.633, 6.88], [2.464, 3.003, 4.869], [3.455, 10.268, 12.924], [2.818, 4.668, 6.652], [11.487, 3.767, 3.564], [10.923, 7.558, 6.51], [12.242, 12.539, 8.902], [12.576, 3.165, 6.864], [5.218, 12.689, 10.882], [3.097, 8.285, 1.354], [0.509, 0.033, 4.811], [9.481, 9.854, 3.657], [5.272, 10.123, 11.084], [11.681, 9.039, 0.735], [10.979, 5.164, 13.102], [0.617, 5.198, 7.577], [11.34, 4.371, 10.775], [1.67, 9.649, 9.009], [7.36, 6.839, 6.384], [10.983, 3.031, 1.238], [5.223, 5.425, 6.417], [7.519, 8.982, 4.976], [12.34, 6.732, 1.119], [4.064, 1.51, 6.455], [13.063, 10.36, 2.362], [0.198, 7.39, 6.48], [1.81, 12.081, 12.412], [0.697, 12.553, 1.438], [1.883, 2.418, 9.924], [0.431, 1.29, 8.211], [10.899, 2.043, 11.699], [8.893, 6.526, 0.091]], "S": [[8.701, 7.353, 11.184], [1.52, 8.299, 11.917], [6.826, 0.388, 12.405], [13.158, 1.569, 11.825], [6.696, 7.796, 8.433], [8.893, 11.731, 9.967], [5.983, 1.199, 3.122], [7.621, 9.885, 0.032], [2.117, 13.012, 3.164], [6.045, 4.118, 12.267], [11.961, 7.863, 10.002], [8.937, 2.08, 1.513], [7.121, 2.256, 9.072], [5.913, 3.329, 5.772], [3.867, 10.393, 9.093], [10.421, 12.18, 13.158], [3.317, 4.022, 3.014], [6.492, 10.619, 6.385], [3.855, 1.889, 0.128], [3.834, 6.338, 10.005], [8.031, 11.831, 3.053], [10.213, 9.557, 7.258], [6.008, 8.756, 3.309], [3.547, 3.068, 8.201], [9.136, 13.156, 6.659], [2.245, 4.762, 12.804], [10.317, 7.377, 4.323], [10.968, 0.094, 3.529], [6.897, 5.052, 2.899], [0.895, 6.965, 4.326], [4.587, 11.566, 1.461], [1.848, 0.14, 6.805], [3.723, 8.138, 6.164], [5.034, 7.19, 0.363]]}}, "structure_relaxed_by_dft": {"cubic_cell_side_angstrom": 13.119, "positions_angstrom": {"Ga": [[8.396, 1.694, 3.983], [7.18, 4.322, 10.155], [6.507, 10.394, 1.891], [9.096, 1.742, 7.906], [5.481, 0.466, 1.127], [8.36, 11.771, 12.057], [3.073, 0.819, 11.559], [1.472, 6.645, 0.545], [12.064, 6.136, 3.352], [7.417, 12.179, 7.596], [6.774, 5.546, 0.814], [2.122, 2.86, 1.364], [4.275, 5.521, 12.093], [5.064, 9.129, 7.478], [5.502, 3.386, 3.605], [9.708, 12.87, 1.752]], "Ge": [[11.389, 10.893, 4.144], [10.18, 0.343, 9.559], [1.855, 9.04, 3.356], [9.304, 5.547, 9.931], [1.106, 7.285, 9.924], [12.406, 9.293, 11.444], [9.28, 3.882, 4.685], [0.424, 11.21, 10.404], [3.07, 10.179, 5.203], [0.107, 2.379, 4.739], [5.655, 5.795, 8.909], [1.039, 9.731, 6.601], [0.5, 4.814, 10.021], [9.473, 5.94, 7.54], [9.273, 8.659, 1.228], [12.052, 10.976, 6.56], [5.648, 0.463, 8.517], [13.031, 1.661, 0.909], [10.15, 3.669, 6.954], [2.458, 2.987, 5.099], [3.436, 10.231, 12.796], [2.857, 4.745, 6.793], [11.508, 3.783, 3.677], [10.892, 7.63, 6.462], [12.182, 12.465, 8.683], [12.557, 3.184, 6.924], [5.099, 12.724, 10.825], [3.123, 8.243, 1.312], [0.513, 13.046, 5.069], [9.305, 9.698, 3.532], [5.266, 10.132, 10.955], [11.618, 8.95, 0.623], [10.922, 4.997, 12.992], [0.592, 5.258, 7.564], [11.204, 4.165, 10.661], [1.676, 9.593, 8.939], [7.372, 6.842, 6.39], [11.034, 3.054, 1.425], [5.238, 5.459, 6.488], [7.408, 8.922, 4.915], [12.271, 6.628, 1.023], [3.981, 1.581, 6.769], [12.96, 10.207, 2.303], [0.223, 7.408, 6.416], [1.751, 12.035, 12.39], [0.616, 12.432, 1.51], [1.726, 2.495, 10.128], [0.45, 1.361, 8.329], [10.589, 1.821, 11.545], [8.887, 6.428, 0.111]], "S": [[8.676, 7.336, 11.172], [1.407, 8.369, 11.95], [6.82, 0.406, 12.304], [12.917, 1.488, 11.745], [6.746, 7.87, 8.431], [8.736, 11.631, 9.776], [6.039, 1.179, 3.256], [7.616, 9.771, 13.055], [2.041, 12.797, 3.262], [6.071, 4.063, 12.198], [11.924, 7.755, 9.878], [9.007, 1.921, 1.518], [7.083, 2.196, 9.053], [5.985, 3.357, 5.873], [3.844, 10.388, 8.979], [10.439, 12.108, 12.902], [3.25, 3.933, 3.169], [6.381, 10.595, 6.213], [3.935, 1.923, 0.304], [3.883, 6.489, 10.081], [8.024, 11.745, 2.942], [10.226, 9.627, 7.208], [5.934, 8.657, 3.229], [3.503, 3.173, 8.392], [8.792, 0.186, 6.211], [2.238, 4.659, 12.785], [10.302, 7.363, 4.26], [11.086, 13.057, 3.545], [6.902, 4.965, 2.941], [0.963, 6.937, 4.266], [4.582, 11.51, 1.461], [1.99, 0.166, 7.065], [3.792, 8.011, 6.057], [5.053, 7.108, 0.45]]}}, "run_times": ["melt and quench on a learned NEP in LAMMPS, and an anneal on PET-MAD-S 1.6, 6 runs (100 atoms): 838 to 1,023 s each on 4 vCPUs (Intel Xeon).", "r²SCAN+rVV10 relaxation in VASP, 6 runs (100 atoms): 301 to 524 s each on 16 vCPUs (AMD EPYC, Intel Xeon).", "r²SCAN response to a field in VASP, 4 runs (100 atoms): 944 to 2,172 s each on 16 vCPUs (AMD EPYC, Intel Xeon).", "r²SCAN+rVV10 force constants in VASP, 4 runs (100 atoms): 378 to 482 s each on 16 vCPUs (AMD EPYC, Intel Xeon).", "r²SCAN+rVV10 elastic constants in VASP, 6 runs (100 atoms): 558 to 1,674 s each on 16 vCPUs (AMD EPYC, Intel Xeon).", "HSE06 levels in VASP, 4 runs (100 atoms): 117 to 284 s each on 16 vCPUs (AMD EPYC, Intel Xeon).", "r²SCAN optical spectrum in VASP, 4 runs (100 atoms): 330 to 769 s each on 16 vCPUs (AMD EPYC, Intel Xeon)."]}